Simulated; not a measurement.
{"title": "Selective deposition: binding and first reactions of BuSH [butanethiol] on bare amorphous HfO₂", "notation": "A star marks what is bound to the surface.", "series": [{"series": "Selective deposition: BuSH [butanethiol] on each surface", "what_changes": "the surface"}, {"series": "Selective deposition: each inhibitor on bare amorphous HfO₂", "what_changes": "the inhibitor"}], "method": {"slab": "The slab was cut from a glass that the learned potential PET-MAD-S 1.6 quenched from the melt, and that r²SCAN+rVV10 relaxed to zero stress. Its lower part is held, and carries three split water molecules. That potential placed the water, and annealed the slab, and r²SCAN+rVV10 then chose among several forms. For this record DFT relaxed all but the 49 held atoms of the slab's 93 (Hf₂₈H₆O₅₉), in a periodic cell of 11.05 by 10.82 Å at 92° (1.19 nm²) that is 32.5 Å high.", "dft": "Plane-wave PAW DFT, with a cutoff of 540 eV (around which the plane waves fade out), the Γ point alone, Gaussian smearing of 0.01 eV and a dipole correction. Each gas is one molecule in a box, at the same cutoff. Structures were converged on r²SCAN+rVV10's own forces, to 0.03 eV/Å unless a doubt says otherwise, by our optimiser, in which a learned potential only chooses the next point. Each energy is then a single point with a search for lower electronic states, magnetic ones included. The values in HSE06-D3(BJ), optB88-vdW, rev-vdW-DF2 and ωB97M-V are such single points on r²SCAN+rVV10's structures, and not those methods' own minima or saddles.", "search_for_poses": "Poses of the whole molecule were proposed by the learned potential PET-MAD-S 1.6.0 and another learned potential, from 240 starts and by brief heating. DFT relaxed 6 of the lowest. The bound state is the lowest that stayed whole, of those and of the reactions' own starts, and a lower one may exist.", "search_for_reactions": "The sorts of reaction were chosen by rule, from the molecule's groups and the face's sites. Each was searched with the potential PET-MAD (PET-MAD-S 1.6, learned from r²SCAN without spin), with D3(BJ) added, from many docked starts at a few sites of each kind and from the lowest poses, by climbing from half-made bonds and by driving them. A second search with a learned potential proposed further paths. DFT followed the likeliest paths of the likeliest sorts, going by their tops and by how firmly their products are held. A product is its own path's, and a lower one may lie at another site. No barrier was searched for between the gas, the bound state and a path's own start. A lower path, or another reaction altogether, may exist.", "states": "All of these are r²SCAN+rVV10's, unless a key names another method. An atom's number is its place in the cell, and a bonded neighbour is any atom within about 1.3 times the sum of the covalent radii, which at a saddle can be a mere contact. Energies count from the surface before the step, with any arriving gas far away. An imaginary wavenumber is from DFT's curvature along a direction that the optimiser's model gave, so its size is a lower limit. A slab's gap and edges are those of the whole thin slab at its k-points, surface states and underside included, so they aren't the material's own. Where a molecule has no bound empty level, its LUMO is a state of its box. The dipole is the whole cell's, and is positive where its positive end is on top. Positions are those of the molecule and the atoms that hold it, with the vacuum along +z."}, "known_errors": ["This method's transition states missed our check against measurements: r²SCAN+rVV10 put 18 of 19, mostly of small molecules on silicon and metals, lower against the gas than experiments do, and was off by 0.38 eV on average (76% of their mean size, or 3.7 decades in a rate at 250 °C), and rev-vdW-DF2 by 0.30 eV (59%). A second check judged r²SCAN+rVV10's mean errors by pass marks that we fixed beforehand. Its measurements are mostly of small molecules, and its desorptions mostly of weakly bound ones, near 200 K. The 55 free-energy barriers to desorption from metals were 22% off, mostly too high, which passes, but is no better than guessing one value for all (rev-vdW-DF2 was 30% off, mostly too low, and misses). Without Au and Ag r²SCAN+rVV10's error is 32%, which would miss. The 31 on bare oxides and graphite were 18% off, which passes (rev-vdW-DF2 was 29% off, and misses). The 20 prefactors of desorption were 1.5 decades off, mostly too high, which only just passes, but is no better than guessing one value for all. The 16 free-energy barriers to a first reaction on metals were 26% off, mostly too low, which misses (rev-vdW-DF2 was 26% off, mostly too low, and misses). The 14 free-energy barriers to a layer's decomposition on metals were 51% off, mostly too high, which misses, and is no better than guessing one value for all (rev-vdW-DF2 was 50% off, and misses). The worst was four times too high, in a perfect layer that left its fragments no free site, and 3 more layers gave no value. The 10 chances that a precursor reacts at a collision were 4.2 decades off, too high in 8, which misses, and is no better than guessing one value for all (rev-vdW-DF2 was 4.0 decades off, too high in 8, and misses). About half of those references are our estimates from the dose that saturates a face, whereas the calculation is for its best site. The 12 chances that H₂ or CH₄ reacts at a collision with a metal were 1.6 decades off, too high in 12, which passes (rev-vdW-DF2 was 1.0 decades off, too high in 10, and passes). The 43 full layers' densities were 27% off, which misses. On metals the outcome was right for 42 of 43 molecules that react on heating, and 18 of 27 that leave whole, which misses. Another 5 of its slowest cases hadn't ended. No rate was checked for a precursor of Mo, Ru or Hf, on a native oxide, or for any precursor on a layer.", "In r²SCAN+rVV10, 39 bound states moved by 0.02 eV on average (1% of the binding), and by 0.2 eV at most. The tops of 34 fastest reactions moved by 0.11 eV (11% of the barrier): four were lower by 0.1 to 0.5 eV, and three were higher, the worst by 0.8 and 1.2 eV. Once a slower reaction's top fell by 0.5 eV, which made it the fastest. Both searches share their potentials and their rules for sites, so they can miss the same path.", "Outside the rates, energies are electronic ones, extrapolated to no smearing, with no zero-point, thermal or entropy terms and no spin–orbit coupling. They hold for this slab and coverage, and the slab's size wasn't varied for this case.", "The face is one ideal slab, without steps, defects or impurities other than any that its description names, and it carries one such molecule in each cell.", "These are calculated steps on ideal slabs, and no forecast of whether or where a film grows, even where the methods agree. A rule that we built on such steps called 22 of 50 published cases of selective deposition rightly (44%), where always saying “no selectivity” gets 25."], "doubts": ["This is one patch of 1.2 nm² of one glass, whose sites differ from each other and from other patches'."], "binding": {"value": {"quantity": "adsorption energy, which is negative where it binds. With its sign turned it's the barrier to desorption, if none lies in the way of adsorption", "eV": {"r²SCAN+rVV10": -1.7, "HSE06-D3(BJ)": -1.81, "optB88-vdW": -1.66, "rev-vdW-DF2": -1.48, "ωB97M-V": -1.67}, "agreement": "The slab's 5 methods with dispersion agree on the sign, and span 0.33 eV, or 19% of r²SCAN+rVV10's value."}, "relaxed_poses_above_the_lowest_in_r²SCAN+rVV10_eV": "0.00, 0.06, 0.07, 0.10, 0.22, 0.43. These are the relaxations' own energies, before any search for a lower magnetic state.", "held_by": "1 bond between its S and the face's Hf and 1 hydrogen bond between its H and the face's O", "shortest_distances_Å": {"its S to the face's Hf": 2.67, "its H to the face's O": 1.8}, "its_most_stretched_bond": "S–H, by 4%", "states": {"the surface alone": {"bonded_neighbours_Å": {"O82": "Hf64 1.97, Hf74 2.01", "Hf84": "O68 2.01, O83 2.01, O54 2.02, O81 2.06, O78 2.22"}, "bader_charges_e": {"O82": -1.26, "Hf84": 2.67}, "gap_eV": {"r²SCAN+rVV10": 4.29, "HSE06-D3(BJ)": 5.35}, "band_edges_from_the_vacuum_eV": {"r²SCAN+rVV10": {"highest_filled": -7.09, "lowest_empty": -2.8}, "HSE06-D3(BJ)": {"highest_filled": -7.79, "lowest_empty": -2.43}}, "dipole_e_Å": -0.37}, "the free molecule": {"bonded_neighbours_Å": {"S98": "H108 1.34, C97 1.82", "H108": "S98 1.34"}, "bader_charges_e": {"S98": 0.0, "H108": -0.06}, "homo_lumo_gap_eV": {"r²SCAN+rVV10": 5.37, "HSE06-D3(BJ)": 5.76}}, "the bound molecule": {"bonded_neighbours_Å": {"O82": "Hf74 2.03, Hf64 2.03", "Hf84": "O68 2.01, O81 2.05, O83 2.11, O54 2.13, O78 2.21, S98 2.67", "S98": "H108 1.39, C97 1.83, Hf84 2.67", "H108": "S98 1.39"}, "bader_charges_e": {"O82": -1.29, "Hf84": 2.65, "S98": -0.25, "H108": 0.21, "sum over the atoms from the gas": 0.07}, "gap_eV": {"r²SCAN+rVV10": 4.39, "HSE06-D3(BJ)": 5.49}, "dipole_e_Å": 0.02}}, "vibrations": {"method": "r²SCAN+rVV10, harmonic, with imaginary wavenumbers written as negative", "moving_atoms": "C4H10OS", "zero_point_energy_less_the_reactants_eV": 0.04, "wavenumbers_per_cm": [3107, 3104, 3077, 3056, 3047, 3035, 3014, 3004, 3000, 2083, 1496, 1484, 1478, 1464, 1454, 1400, 1380, 1331, 1327, 1301, 1249, 1225, 1131, 1094, 1066, 1038, 1012, 921, 899, 778, 742, 723, 665, 528, 499, 395, 347, 258, 247, 222, 186, 153, 140, 127, 99, 78, 65, 42]}, "positions_Å": "O54 0.78 -3.99 13.94; Hf64 2.60 -0.67 14.86; O68 3.36 -2.70 14.27; Hf74 4.91 1.04 16.32; O78 1.19 -5.85 15.84; O81 3.69 -5.54 15.49; O82 3.44 -0.31 16.68; O83 1.27 -2.25 15.85; Hf84 2.34 -4.01 15.40; C94 8.14 -2.30 18.61; C95 6.95 -3.16 18.98; C96 5.66 -2.73 18.28; C97 4.53 -3.70 18.59; S98 2.93 -3.20 17.87; H99 8.36 -2.37 17.53; H100 7.96 -1.25 18.82; H101 9.05 -2.61 19.14; H102 6.80 -3.12 20.07; H103 7.15 -4.21 18.74; H104 5.39 -1.72 18.60; H105 5.81 -2.68 17.20; H106 4.37 -3.78 19.67; H107 4.76 -4.69 18.21; H108 3.20 -1.88 17.51"}, "reactions": [{"sort": "scission of its S–H bond", "equation": "BuSH → SBu* + H*, by S–H scission", "reacting_bonds": {"where_the_path's_search_began": "with the molecule's H brought to an O atom bonded to two Hf, and its S to a Hf atom bonded to five O", "bonds_to_form": ["H108–O82", "S98–Hf84"], "bonds_to_break": ["S98–H108"]}, "outcome": "No barrier was found along this path. DFT followed it downhill to the reacted state. It starts 0.60 eV below the reactants apart, with the gas's nearest atom 2.7 Å from one of the surface's. That took a rough scan of the bonds' lengths out of a shallow minimum, which rose by no more than 0.01 eV. The product has a lower form, which a learned potential found and DFT relaxed, and the way to it wasn't calculated. The reaction energy is that form's.", "values": [{"quantity": "reaction energy with all the products on the surface, from the reactants apart", "eV": {"r²SCAN+rVV10": -2.28, "HSE06-D3(BJ)": -2.47, "optB88-vdW": -2.11, "rev-vdW-DF2": -1.95, "ωB97M-V": -2.32}, "agreement": "The slab's 5 methods with dispersion agree on the sign, and span 0.52 eV, or 23% of r²SCAN+rVV10's value."}], "states": [{"state": "the path's start", "is": "no minimum, but the point from which DFT's free relaxation began, as the potential's search placed it", "energy_eV": -0.6, "lengths_Å": {"H108–O82": 2.69, "S98–Hf84": 3.91, "S98–H108": 1.35}}, {"state": "the path's end", "is": "a minimum", "energy_eV": -2.07, "lengths_Å": {"H108–O82": 0.98, "S98–Hf84": 2.5, "S98–H108": 2.3}, "bonded_neighbours_Å": {"O82": "H108 0.98, Hf74 2.15, Hf64 2.17", "Hf84": "O81 2.02, O68 2.05, O83 2.18, O78 2.22, O54 2.27, S98 2.50", "S98": "C97 1.83, Hf84 2.50", "H108": "O82 0.98"}, "bader_charges_e": {"O82": -1.34, "Hf84": 2.61, "S98": -0.6, "H108": 0.61, "sum over the atoms from the gas": 0.05}, "gap_eV": {"r²SCAN+rVV10": 3.2, "HSE06-D3(BJ)": 4.06}, "dipole_e_Å": -0.32}, {"state": "the settled product", "bonded_neighbours_Å": {"O82": "H108 0.98, Hf74 2.15, Hf64 2.17", "Hf84": "O81 2.02, O68 2.06, O83 2.17, O78 2.21, O54 2.25, S98 2.49", "S98": "C97 1.83, Hf84 2.49", "H108": "O82 0.98"}, "bader_charges_e": {"O82": -1.33, "Hf84": 2.61, "S98": -0.6, "H108": 0.61}, "gap_eV": {"r²SCAN+rVV10": 3.32, "HSE06-D3(BJ)": 4.17}, "dipole_e_Å": -0.25}], "positions_Å": {"the settled product": "O54 0.47 6.85 13.95; Hf64 2.28 10.08 14.77; O68 3.06 8.13 14.26; Hf74 4.71 11.97 16.25; O78 0.94 4.94 15.83; O81 3.45 5.31 15.42; O82 3.15 10.56 16.70; O83 0.99 8.65 15.81; Hf84 2.09 6.80 15.51; C94 7.78 8.18 18.71; C95 6.57 7.33 19.08; C96 5.30 7.82 18.41; C97 4.13 6.87 18.56; S98 2.61 7.57 17.82; H99 8.69 7.84 19.20; H100 7.96 8.15 17.63; H101 7.62 9.23 18.97; H102 6.44 7.34 20.17; H103 6.75 6.29 18.79; H104 5.02 8.80 18.81; H105 5.48 7.98 17.34; H106 3.91 6.69 19.62; H107 4.36 5.90 18.11; H108 2.97 9.88 17.39"}}], "rates": {"about": "Rates are by transition-state theory, from each named method's energies on r²SCAN+rVV10's structures, with a value for each temperature. The spread is the range of the methods' logarithms. rev-vdW-DF2 and optB88-vdW are close kin, so their agreement shows little. Gases are ideal, with their translation, rigid rotation, symmetry number and spin. Calculated vibrations are r²SCAN+rVV10's harmonic ones, of the whole molecule and of the surface's light atoms that it engages. A small imaginary one counts as real, and any under 50 cm⁻¹ is raised to that. Every site is taken to cover 0.2 nm², to match the calculated one, to ignore its neighbours and to trap each molecule that strikes it while it's empty. Desorption follows from that by detailed balance. “At once” marks a constant over kT/h, about 10¹³ s⁻¹, where this theory fails and no spread is given. A reaction's rate is how fast an unreacted site is converted for good, if that were its only reaction. A product can fall back until its by-product leaves, or until a further step uses it up, which is assumed to take a second. Only the time that a site spends unreacted is counted, so a rate can exceed that step's. A reaction with no barrier, whose product lies below the bound molecule, is taken straight from the gas, with no wait as that molecule, so its rate is an upper limit. The rate includes the wait for a molecule, so it can't exceed the collisions, and methods that all reach that limit may still differ on the barrier. Tunnelling, other conformers and a weakly bound molecule's free gliding are left out, so the spread isn't the whole error. These are single steps on an ideal face, and not rates of growth.", "celsius": [150, 250, 350, 450], "gas_pressure_Pa": 10, "log10_collisions_with_a_site_per_second": [4.4, 4.4, 4.3, 4.3], "the_whole_molecule": {"vibrations": "calculated", "entropy_of_adsorption_J_per_mol_K_at_250_C_and_1_bar": -194, "desorption": {"log10_prefactor_per_second_at_250_C": 18.3, "arrhenius_activation_energy_eV_at_250_C": {"r²SCAN+rVV10": 1.61, "rev-vdW-DF2": 1.38, "optB88-vdW": 1.57, "HSE06-D3(BJ)": 1.72, "ωB97M-V": 1.58}, "log10_rate_constant_per_second": {"r²SCAN+rVV10": [-1.0, 2.7, 5.2, 7.0], "rev-vdW-DF2": [1.8, 5.0, 7.1, 8.6], "optB88-vdW": [-0.4, 3.2, 5.6, 7.3], "HSE06-D3(BJ)": [-2.3, 1.7, 4.3, 6.2], "ωB97M-V": [-0.5, 3.1, 5.5, 7.2], "spread": [4.1, 3.3, 2.8, 2.4]}}, "log10_share_of_sites_taken_if_it_did_not_react": {"r²SCAN+rVV10": [0.0, 0.0, -0.9, -2.7], "rev-vdW-DF2": [0.0, -0.7, -2.7, -4.3], "optB88-vdW": [0.0, 0.0, -1.3, -3.0], "HSE06-D3(BJ)": [0.0, 0.0, -0.3, -1.9], "ωB97M-V": [0.0, 0.0, -1.2, -2.9], "spread": [0.0, 0.7, 2.4, 2.4]}}, "reactions": [{"equation": "BuSH → SBu* + H*, by S–H scission", "note": "No barrier was found on the path to its product. By r²SCAN+rVV10 at 350 °C its product mostly falls back, so its rate rests on the assumed further step, and would be higher if that is quicker.", "vibrations": "calculated", "log10_rate_of_first_reaching_its_product_per_site_per_second": {"r²SCAN+rVV10": [4.4, 4.4, 4.3, 4.3], "rev-vdW-DF2": [4.4, 4.4, 4.3, 4.3], "optB88-vdW": [4.4, 4.4, 4.3, 4.3], "HSE06-D3(BJ)": [4.4, 4.4, 4.3, 4.3], "ωB97M-V": [4.4, 4.4, 4.3, 4.3], "spread": [0.0, 0.0, 0.0, 0.0]}, "log10_rate_per_site_per_second": {"r²SCAN+rVV10": [4.4, 4.4, 3.5, 1.1], "rev-vdW-DF2": [4.4, 3.6, 0.8, -1.2], "optB88-vdW": [4.4, 4.3, 2.2, 0.0], "HSE06-D3(BJ)": [4.4, 4.4, 4.3, 2.5], "ωB97M-V": [4.4, 4.4, 3.7, 1.4], "spread": [0.0, 0.8, 3.5, 3.7]}}]}, "run_times": ["placing of the adsorbate's starts, by geometry alone: 4 s on 4 vCPUs (AMD EPYC).", "relaxations with a learned potential, and not DFT, 2 runs (108 atoms): 2 to 52 s each on one shared H100.", "anneals by molecular dynamics, and relaxations with a learned potential, and not DFT, 2 runs (108 atoms): 37 to 56 s each on one shared H100.", "search for poses with the learned potential PET-MAD-S 1.6.0 and D3 (108 atoms): 1,720 s on 16 vCPUs (AMD EPYC).", "r²SCAN+rVV10 relaxation, with the learned potential PET-MAD choosing the steps, 10 runs (93 to 108 atoms): 48 to 218 s each on 16 vCPUs (AMD EPYC, Intel Xeon).", "r²SCAN+rVV10 single point, with a search for lower electronic states, 7 runs (93 to 108 atoms): 105 to 443 s each on 16 vCPUs (AMD EPYC, Intel Xeon).", "r²SCAN+rVV10 relaxation of a molecule in the DFT code, with the learned potential PET-MAD choosing the steps (15 atoms): 25 s on 8 vCPUs (AMD EPYC).", "r²SCAN+rVV10 single point of a molecule in the DFT code, with a search for lower electronic states (15 atoms): 36 s on 8 vCPUs (AMD EPYC).", "search for the step's paths with the learned potential PET-MAD and D3(BJ) (108 atoms): 2,461 s on 16 vCPUs (Intel Xeon).", "first guesses at the step's saddles with the learned potential PET-MAD and D3(BJ) (108 atoms): 496 s on 16 vCPUs (AMD EPYC).", "searches for saddles and their ends with a learned potential, and not DFT, 3 runs (108 atoms): 39 to 150 s each on one shared H100.", "turning groups about their bonds, with no energies: 3 s on 4 vCPUs (AMD EPYC).", "checks of the proposed structures with the learned potential PET-MAD and D3(BJ) (108 atoms): 377 s on 8 vCPUs (AMD EPYC).", "r²SCAN+rVV10 search for saddles and their ends in the DFT code, with the learned potential PET-MAD choosing the steps (108 atoms): 212 s on 32 vCPUs (AMD EPYC).", "rev-vdW-DF2 single point, with a search for lower electronic states, 4 runs (93 to 108 atoms): 53 to 204 s each on 16 vCPUs (AMD EPYC, Intel Xeon).", "optB88-vdW single point, with a search for lower electronic states, 4 runs (93 to 108 atoms): 71 to 196 s each on 16 vCPUs (AMD EPYC, Intel Xeon).", "HSE06-D3(BJ) single point, with a search for lower electronic states, 4 runs (93 to 108 atoms): 514 to 1,764 s each on 16 vCPUs (AMD EPYC, Intel Xeon).", "ωB97M-V single point, with a search for lower electronic states, 4 runs (93 to 108 atoms): 2,058 to 3,950 s each on 16 vCPUs (AMD EPYC, Intel Xeon).", "rev-vdW-DF2 single point of a molecule in the DFT code, with a search for lower electronic states (15 atoms): 18 s on 8 vCPUs (AMD EPYC).", "optB88-vdW single point of a molecule in the DFT code, with a search for lower electronic states (15 atoms): 18 s on 8 vCPUs (AMD EPYC).", "HSE06-D3(BJ) single point of a molecule in the DFT code, with a search for lower electronic states (15 atoms): 21 s on 8 vCPUs (AMD EPYC).", "ωB97M-V single point of a molecule in the DFT code, with a search for lower electronic states (15 atoms): 61 s on 8 vCPUs (AMD EPYC).", "r²SCAN+rVV10 force constants by finite differences in the DFT code, 5 runs (93 to 108 atoms): 83 to 3,143 s each on 16 vCPUs (AMD EPYC, Intel Xeon).", "r²SCAN+rVV10 force constants by finite differences in the DFT code (15 atoms): 478 s on 8 vCPUs (AMD EPYC)."]}